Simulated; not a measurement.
{"formula": "NaPuO3", "space_group": "Pnma", "property": "effective masses", "method": {"name": "r²SCAN without spin–orbit coupling or phonons, as the bare bands' conductivity masses, averaged over each edge's carriers at 300 K", "program": "The DFT code and BoltzTraP2 26.3.1", "known_error": "We have no test on magnets or on f bands, whose masses depend strongly on the functional."}, "notes": ["A carrier's mass is the harmonic mean over directions.", "The distance to the next band is the least at one k-point, among the states within 0.1 eV of the edge.", "A density-of-states mass is that of one band with both spins which would hold as many carriers.", "The moments are held in their order, which a real crystal may have lost at 300 K. Another order, even of nearly the same energy, can halve or double a heavy mass.", "In reality an actinide's 5f bands are much changed by spin–orbit coupling and by correlation, which are left out, so the figures for any edge that is made of them are only a rough guide.", "The remaining notes are on the crystal's structure and ground state.", "A partly filled 5f shell has several states in r²SCAN, and a calculation can end in one that is up to 0.1 eV per atom above the lowest, with another gap and another ranking of the magnetic orders.", "r²SCAN puts the filled 5f levels of plutonium too high and the empty ones too low, so the real gap may be much wider than r²SCAN's, as it was by 1.5 to 2 eV in our tests of three dioxides.", "r²SCAN can choose the wrong magnetic order, or give one to a crystal that really has none."], "caution": "Some of these results are doubtful; see the notes after them.", "values": {"electron_mass_mₑ": 2.6, "electron_masses_by_direction_mₑ": {"along c": 2.3, "along b": 2.5, "along a": 3.0}, "electron_density_of_states_mass_mₑ": 1.8, "effective_density_of_conduction_states_at_300_K_per_cm3": 6.2e+19, "conduction_bottom_at": "Γ", "distance_to_the_next_conduction_band_of_its_spin_eV": 0.0, "distance_to_the_conduction_bottom_of_the_other_spin_eV": 0.83, "hole_mass_mₑ": 2.6, "hole_masses_by_direction_mₑ": {"along c": 1.8, "along a": 2.4, "along b": 4.9}, "hole_density_of_states_mass_mₑ": 1.8, "effective_density_of_valence_states_at_300_K_per_cm3": 5.8e+19, "valence_top_at": "Γ", "distance_to_the_next_valence_band_of_its_spin_eV": 0.06, "distance_to_the_valence_top_of_the_other_spin_eV": 1.31}, "structure": {"cell": {"a": 5.838, "b": 8.195, "c": 5.729}, "sites": [["Na", "4c", 0.0367, 0.25, 0.4899], ["Pu", "4a", 0, 0, 0], ["O", "4c", 0.4573, 0.25, 0.5999], ["O", "8d", 0.2106, 0.5562, 0.6917]], "relaxed_in": "r²SCAN", "starting_structure": "a calculated one from the Open Quantum Materials Database"}, "ground_state": {"method": "r²SCAN", "program": "dft", "energy_above_hull_meV_per_atom": 66, "magnetic_order": "ferromagnetic"}, "notes_on_the_results": {"notes": ["The gap of these bands, 0.63 eV, is well under HSE06's, 1.94, so their edges may be other states than the real ones, or have other shapes.", "The remaining notes are on the crystal's structure and ground state.", "The ground state's moments on plutonium are the spins alone, without the orbital moments that spin–orbit coupling brings. The real moments on plutonium, and their order, may be quite different, or they may vanish.", "The gap depends on the magnetic order: on the k-points of the final runs in r²SCAN, an order with opposed spins at +13.0 meV per Pu has a gap about 0.3 eV wider than the given order's."]}, "run_times": {"this_property": ["r²SCAN single point with band energies, 5 runs (20 atoms, 192 k-points, spin-polarised): from 84 s (bands at 161 k-points) to 3.9 min (bands at 320 k-points) on 16 vCPUs, summing to 13 min.", "BoltzTraP2, band interpolation and Boltzmann transport (20 atoms, 12 bands, 409 irreducible k-points): 8 s on 4 vCPUs (Intel Xeon).", "Together these used 3.6 vCPU-hours."]}}